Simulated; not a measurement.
{"formula": "BaRh2In2", "space_group": "Fddd", "property": "optical response and colour of a metal", "method": {"name": "r²SCAN", "program": "dft", "known_error": "In our tests on 21 metals, its reflectance near 633 nm missed the measured one by 4 percentage points in the median, but by 19 to 28 in copper, TiN and AuAl₂, and in an earlier test by 38 in VN."}, "notes": ["The spectrum is that of independent particles, without local fields or spin–orbit coupling. The free electrons' damping isn't calculated, but taken as 0.1 eV. The transitions between bands are smeared by 0.1 eV, and their lifetimes, which would smooth peaks and dips, are left out.", "A reflectance is a flat surface's at normal incidence, and the colour is that of its mirror reflection in daylight. They and ε are means over polarisations. The film is free-standing and has that mean ε, and the sunlight is AM1.5G. The sphere is far smaller than the wavelength, and a value for a range is a mean over photon energy."], "caution": "Some of these results are doubtful; see the notes after them.", "values": {"unscreened_plasma_energy_of_free_electrons_eV": null, "polarisation_of_plasmon_and_onset": "none, as they are those of the mean ε", "lowest_plasmon_eV": null, "interband_onset_eV": null, "reflectance_percent": {"450 nm": 48, "550 nm": 52, "633 nm": 54, "650 nm": 55}, "permittivity_at_633_nm": {"ε1": -2.7, "ε2": 16}, "interband_ε2": {"0.5 eV": 54, "0.75 eV": 41, "1 eV": 34, "1.25 eV": 30, "1.5 eV": 26, "2 eV": 15, "3 eV": 9.5, "5 eV": 5.5}, "plasmonic_quality_−ε1/ε2_at_633_nm": 0.17, "colour_CIELAB": {"L*": 77, "a*": 0, "b*": 3, "C*": 3}, "sunlight_absorbed_by_an_opaque_piece_percent": 45, "daylight_through_a_10_nm_film_percent": 31, "width_of_hyperbolic_range_eV": 0.0, "absorption_of_a_small_sphere_in_water_um2_per_um3": {"400 to 700 nm": 21, "700 to 1350 nm": 5.0}, "mean_interband_ε2_from_800_to_2500_nm": 36}, "structure": {"origin_choice": 2, "cell": {"a": 5.987, "b": 11.534, "c": 14.373}, "sites": [["Ba", "8a", 0.125, 0.125, 0.125], ["Rh", "16g", 0.125, 0.125, 0.5137], ["In", "16f", 0.125, 0.4417, 0.125]], "relaxed_in": "r²SCAN", "starting_structure": "a calculated one from the Alexandria database"}, "ground_state": {"method": "r²SCAN", "program": "dft", "energy_above_hull_meV_per_atom": 10, "magnetic_order": "none"}, "notes_on_the_results": {"notes": ["In this method it is a semimetal, whose few free carriers depend on how the Fermi level is smeared. Their plasma energy comes out about 1.2 eV (1.1 along a, 1.1 along b and 1.3 along c), which is too rough to count as a value, and the plasmon gets none either.", "Up to 8 eV, the mean ε₂ of the transitions between bands has a local peak of 5.7 at 4.8 eV. It is already over 1 at 0.3 eV, the lowest energy that is looked at, so no onset is given.", "At 633 nm, by axis, ε is 1.5 + 16i along a, −1.5 + 16i along b and −8.2 + 16i along c. Depending on the polarisation, it reflects 48% along a, 52% along b and 62% along c, a contrast of 14 points.", "Between 0.5 and 5 eV, a small sphere of it in water absorbs with its most prominent peak at 3.76 eV, where its cross-section for each volume is 68 μm² per μm³ and ε is −1.8 + 4.0i for the polarisation that absorbs most. The sphere's plasmon needs ε₁ near −3.5 and a small ε₂.", "From 1.04 eV to 2.33 eV, ε₁ is negative for one polarisation and positive for another, and that is the widest of several such stretches. But to count as hyperbolic it has to be larger in size than ε₂ in both, and no such range is 0.05 eV wide. Within that stretch it comes nearest at 1.43 eV, where ε is 7.4 + 25i along a, 0.12 + 29i along b and −9.5 + 33i along c.", "The remaining notes are on the crystal's structure and ground state.", "The ground state's bands, in r²SCAN, touch or overlap only slightly, and that functional can close a real gap."]}, "run_times": {"this_property": ["r²SCAN single point with independent-particle optics (10 atoms, 256 k-points, 128-point k-mesh for the optics, 170 bands, k·p interpolation between the k-points): 2.8 min on 4 vCPUs (AMD EPYC)."]}}